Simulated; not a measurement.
{"film": "amorphous In–Ga–Zn oxide (In:Ga:Zn = 3:1:1)", "defect": "one or two trapped holes", "series": "Trapped holes in amorphous In–Ga–Zn oxide (In:Ga:Zn = 3:1:1), from site to site", "method": "Plane-wave PAW DFT in our DFT code, at the one k-point (¼, ¼, ¼) and at the film's own fixed lattice. r²SCAN found the structures, with the middle of a smooth cutoff at 330 eV in the searches and then at 540 eV. HSE06, DD-PBE0 and HISS are single points at those structures, at 510 eV. DD-PBE0 has 1/ε∞ = 0.26 of exact exchange, by the film's calculated ε∞, and HISS is a double range-separated hybrid. An even number of electrons was relaxed without spin, and then tested for a lower magnetic state in r²SCAN, but not in the hybrids. \"HSE06, relaxed\" is no single point, but has each structure converged again in HSE06. At each charge DFT relaxed starting structures about the site. Where a first round of those gave a form of the wanted sort, with an even number of electrons, a learned potential proposed more. The lowest form of that sort was taken, which needn't be the lowest in the cell. Where hops were searched, it then settled, step by step, into any lower minimum that it reaches with its charge kept, either over less than 0.2 eV or, if that minimum is no hop away, by a way no higher than its lowest hop. The film wasn't annealed about it. No atom comes or goes, and charge 0 is the perfect film. At +2 two O are bonded, as a peroxide. The first starts lay within about 3.5 Å of the chosen O, and were followed wherever they relaxed to. At +1 one hole is trapped, within 4.2 Å of the chosen O, and may lie on other atoms. A single hole counts as trapped if two atoms have at least 0.45 of its spin in r²SCAN, by Hirshfeld's moments. r²SCAN tends to spread a hole, and to distort the film too little about it. It may find none where a hybrid would, and the hybrids' single points may bind one too weakly. That, or a missed form, would make the correlation energy U too low. So a hole was also relaxed in HSE06 directly, with the metals pushed back from one O near the defect, and the spin set there. It began from r²SCAN's lowest minimum, or from the form with no hole, and r²SCAN's starts may include its result. In \"HSE06, relaxed\", levels and comparisons between sites take the lower of the two forms, unless that hole went over 4.2 Å away. Where it's over 0.1 eV the lower, those comparisons leave out the other methods' values that involve this charge, as a film's means always do. They leave out those values in every method where HSE06's hole didn't stay at the defect, and r²SCAN's lies over 0.2 eV above one that spread or went elsewhere. A formation energy has the Fermi level at the same method's conduction edge and has Kumagai and Oba's correction for a charge's images. A level (q/q′) is the Fermi level at which those charges' lowest forms tie. Unless they say otherwise, levels are counted from the same method's conduction edge in the perfect cell, with its atoms at rest, so a positive one is in the band. The valence edge is that cell's highest filled level, and a level under it means that the holes would rather be in the band. Two charges' forms may lie at different places, and what is calculated from both then includes the energy of that move. The edges are from a 2×2×2 mesh through Γ. Electrons that spread over more than a quarter of the atoms are the band's, and give no value. Atoms' charges and spins, lengths and harmonic wavenumbers are r²SCAN's, the last with all but the defect's own atoms held. A free energy adds the ideal gases, those atoms' modes and an O₂'s spin states, less the chosen O's three modes for each O of the film that those atoms include or replace, and no other change in the film's vibrations or edges. To see whether the glass itself had relaxed, each of r²SCAN's forms was undone and relaxed, which can miss a gain. A form one hop away wasn't, and may include one. It's the end of a hop that was recorded, and others may end lower. In, Ga and Zn count as bonded to O, F or N within 2.65, 2.35 and 2.5 Å, and to Cl within 0.35 more. Two anions are bonded within 2.1 Å, or 2.3 with Cl. A metal's count of O leaves out an added O₂. Its bond to O is broken or made if it passes that length by 0.15 Å on both sides. Coordinates are in Å from the middle of the defect's anions, or from the O that has most of a lone hole, as are a form's distances to the chosen site and to other forms. The film's change leaves out any atom that is added or taken out, with its bonds.", "film's_making": "The film is modelled by 8 cubic, periodic and stoichiometric cells of 168 atoms, with no surface and no hydrogen of their own. A learned potential cooled each from a melt, at 10 K/ps from 1,900 to 700 K, at no pressure. r²SCAN relaxed the cells to zero pressure, though a cube keeps a shear stress of about 1 GPa, and aged them: it put a vacancy (neutral, and +2) or a proton at each O, or a hydride beside each metal atom, relaxed, undid that and relaxed again, and kept any form that was over 0.04 eV lower with no O–O or metal–metal bond. A wider search can still find lower ones. A sputtered or ALD film isn't made so, and its structure may differ.", "known_errors": "At 30 sites of ten such defects in three compositions, r²SCAN's search was repeated with up to twice the starts and other random shakes. Of their 55 forms, 51 kept their energy within 0.05 eV. The other four differed by 0.3 to 0.5 eV (20 to 35% of r²SCAN's mean gap), two each way, so a search can miss a lower form. In cells four times as large, relaxed again in r²SCAN at the lower cutoff and with no new search, 55 formation energies moved by 0.13 eV, and 39 levels by 0.12 (root mean squares; both about 9% of that gap). Those of charged added O, of two holes and of two trapped electrons moved by up to 0.5. One lone hole spread further there. At the same structures, 16 r²SCAN levels differed in VASP by 0.04 eV, and 47 formation energies by 0.08 (root mean squares; 3 and 6% of that gap). From each method's conduction edge, 27 two-electron levels of added O, and of N, F or Cl in an O's place, lay on average 0.60 eV higher in r²SCAN than in the RPA with G₀W₀'s edge, and 0.42 higher in HSE06 (20 and 14% of G₀W₀'s gap). DD-PBE0's and HISS's differed from the RPA's by 2 and 4% of it (root mean squares).", "lab_check": "No energy or level of this defect in an amorphous film was compared with a measurement, so those and their trends with composition are unchecked. We found no sound measured energy of a peroxide of In, Ga or Zn. In crystals, the enthalpies of making Li₂O₂, SrO₂ and BaO₂ from their metals' oxides and O₂ were compared with measured ones, at 298 K and with r²SCAN's harmonic modes. HSE06's were too high by 0.29 eV for each added O (a root mean square; 49% of their size), which misses our bar of 0.2 eV, DD-PBE0's by 49%, HISS's by 41% and r²SCAN's by 27%. HSE06's changes between metals were off by 17% of the measured changes, within our bar of 50%. In crystalline β-Ga₂O₃ a spin resonance is put down to a hole that traps itself on one O, though that is disputed. r²SCAN's search found none there, which is a miss. HSE06's direct relaxation was added after that, and so doesn't count, but traps one, with its level 0.14 eV (3% of the gap) over the valence edge. HSE06's gap of amorphous InGaZnO₄ is 21% under measured ones, and DD-PBE0's and HISS's are 8 to 9% over.", "cell": {"atoms": "In42 Ga14 Zn14 O98", "side_Å": 13.0, "film's_density_g/cm³": 6.27}, "site": "cell 3, site 162, an O that was chosen for having the largest share of its cell's highest filled level in r²SCAN", "that_O_in_the_perfect_film": {"its_metals_(and_how_many_O_each_has)": "Zn at 1.96 Å (4 O), In at 1.99 Å (5 O), In at 2.23 Å (5 O)", "Bader_charge_e": -1.24, "electron's_potential_energy_over_the_mean_at_O_eV": 0.63, "atoms_within_3.5_Å_of_it_xyz": "O 0.00 0.00 0.00; Zn 0.74 1.10 -1.45; In -1.88 -0.62 -0.20; In 2.04 -0.78 0.42; O 2.19 1.34 0.65; O 1.92 -0.70 -1.70; Ga 1.03 1.73 1.99; O -0.79 1.92 1.97; O -1.65 -1.27 2.22; O 1.23 0.13 2.85; O 1.45 -2.37 1.67; O -0.55 1.76 -2.67; O -2.38 -0.71 -2.39; Zn -1.85 0.59 2.85; Zn 1.26 -2.56 -1.98"}, "cell's_gap_eV": {"r²SCAN": 1.14, "HSE06": 2.22, "DD-PBE0": 3.01, "HISS": 3.12, "HSE06, relaxed": 2.33}, "calculated_static_permittivity_in_the_correction": 13.9, "charges": [{"charge": "+2", "starting_structures": "45, of which 1 shared their charge with a band, or had no bond to hold it", "it_is": "a peroxide ion", "bonds": ["O–O at 1.476 Å"], "its_anions": [{"atom": "O", "its_metals_(and_how_many_O_each_has)": "Zn at 1.95 Å (4 O), In at 2.22 Å (6 O)", "Bader_charge_e": -0.67}, {"atom": "O", "its_metals_(and_how_many_O_each_has)": "Ga at 1.90 Å (4 O), In at 2.40 Å (6 O)", "Bader_charge_e": -0.72}], "from_the_chosen_site_Å": 3.81, "film's_change": {"furthest_move": "O by 1.48 Å", "move_over_0.5_Å": "2 O and 1 Zn", "bonds_broken": "1 In–O and 2 Zn–O", "bonds_made": "1 Zn–O"}, "atoms_within_3.5_Å_xyz": "O -0.17 0.68 -0.24; O 0.17 -0.68 0.24; Zn -2.01 0.46 -0.85; Ga 2.00 -1.14 0.01; In -0.62 1.86 1.59; In -1.45 -1.65 1.73; O -1.32 0.19 2.63; O -2.80 -1.09 0.10; O 1.38 1.58 2.18; O 2.34 -1.36 1.79; O -2.46 2.14 0.26; O 3.06 -0.19 -1.15; O -1.32 -2.44 -1.82; O 1.80 -2.79 -0.81", "its_own_atoms'_wavenumbers_cm⁻¹": [904, 514, 440, 358, 202, 196], "formation_energy_eV": {"r²SCAN": 2.33, "HSE06": 2.63, "DD-PBE0": 3.33, "HISS": 3.63, "HSE06, relaxed": 2.73}, "of_which_the_images'_correction_in_r²SCAN_eV": 0.38}, {"charge": "+1", "starting_structures": "12, of which 12 spread the hole over many atoms", "no_form_in_r²SCAN": "r²SCAN found none here.", "the_hole_as_it_relaxed_in_HSE06_directly,_with_that_method's_lengths_and_spins": {"atoms_with_at_least_0.1_of_the_hole's_spin": [{"atom": "O", "its_metals_(and_how_many_O_each_has)": "Zn at 2.02 Å (5 O), In at 2.05 Å (5 O), In at 2.40 Å (6 O)", "spin": 0.68}, {"atom": "O", "its_metals_(and_how_many_O_each_has)": "Zn at 2.05 Å (4 O), In at 2.14 Å (6 O), In at 2.17 Å (5 O), Zn at 2.23 Å (5 O)", "spin": 0.25, "from_the_first_Å": 2.36}], "from_the_chosen_site_Å": 0.13, "from_the_other_charges'_forms_Å": {"+2": 3.8}, "film's_change": {"furthest_move": "O by 0.29 Å"}, "formation_energy_eV": {"HSE06, relaxed": 1.75}}}], "levels_from_the_conduction_edge_eV": {"(+2/0)": {"r²SCAN": -1.17, "HSE06": -1.31, "DD-PBE0": -1.66, "HISS": -1.82, "HSE06, relaxed": -1.36}, "(+2/+1)": {"HSE06, relaxed": -0.98}, "(+1/0)": {"HSE06, relaxed": -1.75}}, "those_levels_over_the_valence_edge_eV": {"(+2/0)": {"r²SCAN": -0.03, "HSE06": 0.91, "DD-PBE0": 1.34, "HISS": 1.3, "HSE06, relaxed": 0.96}, "(+2/+1)": {"HSE06, relaxed": 1.35}, "(+1/0)": {"HSE06, relaxed": 0.58}}, "correlation_energy_U,_the_second_electron's_level_less_the_first's_eV": {"HSE06, relaxed": -0.77}, "notes": ["In r²SCAN the level (+2/0) is under the valence edge, so that charge's holes would rather be in the band."], "note_on_the_runs": "A run of rough relaxations has up to four, with the time of all and the steps of the longest.", "run_times": ["rough r²SCAN relaxations of a search, in our DFT code, 31 runs (168 atoms): 178 to 2,192 s each on 4 vCPUs (AMD EPYC, Intel Xeon).", "relaxations with a learned potential, and not DFT (168 atoms): 7 s on one shared H100.", "r²SCAN relaxation and single point, in our DFT code, 2 runs (168 atoms): 217 to 477 s each on 8 vCPUs (AMD EPYC, Intel Xeon).", "single points in HSE06, DD-PBE0, HISS, with the search for lower states, in our DFT code (168 atoms): 50 s on one H100.", "HSE06 relaxation and single point, in our DFT code, 2 runs (168 atoms): 27 to 62 s each on one H100.", "r²SCAN force constants by finite differences, in our DFT code, 2 runs (168 atoms): 203 to 342 s each on 8 vCPUs (AMD EPYC).", "rough r²SCAN relaxations of a search, in our DFT code (168 atoms): 112 s on 8 vCPUs (Intel Xeon).", "single points in HSE06, DD-PBE0, HISS, with the search for lower states, in our DFT code (168 atoms): 48 s on one H200.", "HSE06 relaxation and single point, in our DFT code (168 atoms): 31 s on one H200.", "single points in r²SCAN, HSE06, DD-PBE0, HISS, with the search for lower states, in our DFT code (168 atoms): 135 s on one H200.", "single points in HSE06, with the search for lower states, in our DFT code (168 atoms): 39 s on one H200."]}